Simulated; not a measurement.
{"formula": "DyMoB4", "space_group": "Pbam", "property": "phonon spectrum", "method": {"name": "harmonic phonons by finite displacements in r²SCAN", "program": "Our DFT code for the forces and phonopy 4.13 for the interpolation, with our own scripts for the force constants and sums", "known_error": "In our tests of r²SCAN on insulators without moments, the highest optical frequency at Γ, without any longitudinal shift, was typically 1.3% from the measured one (91 crystals) and the entropy at 298 K 1.2% (62), with nine in ten within about 6 and 4%, but one soft polar mode was 30% too low."}, "notes": ["The force constants are from frozen waves at 8 distinct wavevectors, on a superlattice that is at least 7 Å across.", "The LO–TO splitting is from Born charges and ε∞ found by perturbation theory in our DFT code with r²SCAN.", "On a superlattice under 10 Å across the displacements may be off by 5% or more, since it has few of the long waves on which they rest.", "The sums over the modes are given whether or not the crystal survives to each temperature, and leave out anharmonicity and thermal expansion.", "The sums also lack the part of the 4f electrons that are held in the core.", "An instability between the calculated wavevectors could be missed, as could a weak one to a uniform strain.", "The Debye temperature is that of a Debye spectrum with the same mean frequency, and can lie far from the usual one, which rests on the sound waves.", "The dispersion's lines are in the reciprocal axes of the conventional cell, and run from Γ up to the wave that doubles the primitive cell. A point with * is interpolated, which is least sure for the lowest branches, and can make a real mode imaginary. At ζ = 0 the longitudinal modes have their shift for that direction. On a superlattice under 10 Å across, a low mode with * can be off by half or more, as one was in our test of HfVGe.", "Wavevectors q are in the reciprocal axes of the conventional cell.", "Our tests of these vibrations against measurement had no crystal with a partly filled 4f shell in the core.", "The remaining notes are on the crystal's structure and ground state.", "Dy is calculated as trivalent, with its 4f electrons held in the core, so their moment and levels are left out. Its PAW file is pslibrary's, regenerated with an added f projector that was set by agreement with VASP.", "In an intermetallic compound, boride, carbide or silicide of a transition metal, the gap in r²SCAN can be too wide as well as too narrow."], "structure": {"cell": {"a": 6.015, "b": 11.622, "c": 3.62}, "sites": [["Dy", "4g", 0.1272, 0.1495, 0], ["Mo", "4g", 0.1287, 0.4169, 0], ["B", "4h", 0.0241, 0.6934, 0.5], ["B", "4h", 0.1139, 0.5474, 0.5], ["B", "4h", 0.1337, 0.9681, 0.5], ["B", "4h", 0.2139, 0.814, 0.5]], "relaxed_in": "r²SCAN", "starting_structure": "a calculated one from the Materials Project"}, "values": {"has_imaginary_modes": false, "highest_frequency_cm-1": 886, "optical_frequencies_at_gamma_cm-1": [108, 113, 118, 119, 136, 137, 137, 147, 155, 172, 176, 184, 186, 212, 215, 243, 246, 251, 254, 328, 331, 377, 386, 388, 422, 425, 437, 449, 459, 459, 475, 476, 487, 522, 532, 535, 539, 542, 554, 560, 562, 571, 578, 580, 599, 603, 617, 617, 619, 621, 626, 626, 633, 643, 687, 699, 702, 766, 767, 780, 784, 803, 806, 830, 835, 836, 846, 869, 875], "frequencies_at_zone_boundary_cm-1": {"q = (0, 1/2, 0)": [70, 70, 70, 70, 101, 101, 133, 133, 133, 133, 146, 146, 175, 175, 188, 188, 216, 216, 249, 249, 250, 250, 328, 328, 381, 381, 415, 415, 424, 424, 457, 457, 459, 459, 476, 476, 531, 531, 534, 534, 560, 560, 566, 566, 579, 579, 581, 581, 609, 609, 620, 620, 626, 626, 629, 629, 651, 651, 712, 712, 762, 762, 782, 782, 808, 808, 830, 830, 842, 842, 872, 872], "q = (1/2, 0, 0)": [114, 114, 114, 114, 127, 127, 133, 133, 136, 136, 156, 156, 167, 167, 186, 186, 222, 222, 226, 226, 244, 244, 328, 328, 402, 402, 438, 438, 451, 451, 456, 456, 464, 464, 478, 478, 500, 500, 528, 528, 531, 531, 565, 565, 568, 568, 574, 574, 619, 619, 622, 622, 634, 634, 638, 638, 673, 673, 684, 684, 731, 731, 773, 773, 814, 814, 831, 831, 843, 843, 886, 886], "q = (1/2, 1/2, 0)": [119, 119, 120, 120, 121, 121, 122, 122, 138, 138, 157, 157, 168, 168, 190, 190, 219, 219, 228, 228, 244, 244, 328, 328, 410, 410, 439, 439, 441, 441, 451, 451, 465, 465, 473, 473, 514, 514, 528, 528, 543, 543, 546, 546, 568, 568, 574, 574, 618, 618, 622, 622, 642, 642, 643, 643, 661, 661, 687, 687, 733, 733, 769, 769, 817, 817, 831, 831, 843, 843, 886, 886], "q = (0, 0, 1/2)": [120, 122, 126, 129, 136, 140, 149, 150, 150, 153, 157, 165, 193, 194, 205, 215, 235, 237, 249, 251, 256, 264, 323, 324, 353, 365, 379, 427, 439, 465, 470, 476, 482, 489, 492, 499, 514, 532, 551, 556, 557, 565, 567, 580, 588, 589, 596, 596, 600, 610, 618, 624, 631, 634, 634, 649, 651, 683, 684, 694, 750, 762, 768, 769, 791, 801, 811, 827, 828, 837, 871, 874], "q = (0, 1/2, 1/2)": [122, 122, 126, 126, 138, 138, 150, 150, 150, 150, 162, 162, 199, 199, 208, 208, 233, 233, 253, 253, 257, 257, 324, 324, 365, 365, 402, 402, 441, 441, 469, 469, 489, 489, 494, 494, 529, 529, 556, 556, 566, 566, 576, 576, 585, 585, 599, 599, 600, 600, 626, 626, 633, 633, 645, 645, 650, 650, 700, 700, 752, 752, 769, 769, 798, 798, 817, 817, 834, 834, 873, 873], "q = (1/2, 0, 1/2)": [126, 126, 131, 131, 144, 144, 148, 148, 153, 153, 155, 155, 193, 193, 212, 212, 217, 217, 252, 252, 262, 262, 323, 323, 393, 393, 450, 450, 465, 465, 469, 469, 487, 487, 494, 494, 495, 495, 523, 523, 557, 557, 578, 578, 587, 587, 592, 592, 617, 617, 637, 637, 643, 643, 649, 649, 667, 667, 684, 684, 722, 722, 759, 759, 802, 802, 827, 827, 841, 841, 858, 858], "q = (1/2, 1/2, 1/2)": [127, 127, 130, 130, 144, 144, 148, 148, 153, 153, 155, 155, 188, 188, 212, 212, 222, 222, 252, 252, 262, 262, 323, 323, 405, 405, 438, 438, 455, 455, 470, 470, 488, 488, 492, 492, 503, 503, 532, 532, 548, 548, 578, 578, 588, 588, 591, 591, 629, 629, 637, 637, 643, 643, 649, 649, 656, 656, 681, 681, 729, 729, 756, 756, 803, 803, 826, 826, 841, 841, 858, 858]}, "dispersion_cm-1": {"(ζ, 0, 0)": {"ζ = 0": [0, 0, 0, 108, 113, 118, 119, 136, 137, 138, 147, 155, 172, 176, 184, 193, 215, 223, 243, 246, 251, 254, 328, 331, 377, 386, 387, 422, 425, 437, 449, 459, 459, 475, 476, 487, 522, 532, 535, 539, 542, 554, 561, 562, 571, 578, 580, 599, 603, 617, 617, 619, 621, 626, 627, 633, 643, 687, 699, 702, 766, 768, 780, 784, 803, 806, 830, 835, 836, 846, 869, 875], "ζ = 1/4*": [67, 68, 98, 120, 121, 121, 122, 133, 138, 139, 144, 158, 169, 173, 185, 191, 215, 219, 238, 243, 244, 250, 327, 330, 388, 394, 406, 428, 429, 457, 458, 460, 467, 470, 472, 483, 494, 526, 528, 532, 533, 553, 558, 566, 569, 573, 580, 582, 605, 616, 619, 621, 624, 624, 638, 646, 659, 684, 698, 698, 736, 743, 770, 786, 813, 815, 829, 834, 835, 848, 879, 880], "ζ = 1/2": [114, 114, 114, 114, 127, 127, 133, 133, 136, 136, 156, 156, 167, 167, 186, 186, 222, 222, 226, 226, 244, 244, 328, 328, 402, 402, 438, 438, 451, 451, 456, 456, 464, 464, 478, 478, 500, 500, 528, 528, 531, 531, 565, 565, 568, 568, 574, 574, 619, 619, 622, 622, 634, 634, 638, 638, 673, 673, 684, 684, 731, 731, 773, 773, 814, 814, 831, 831, 843, 843, 886, 886]}, "(0, ζ, 0)": {"ζ = 0": [0, 0, 0, 108, 113, 118, 119, 136, 137, 137, 147, 155, 172, 176, 185, 194, 212, 220, 243, 246, 251, 254, 328, 331, 377, 386, 388, 422, 425, 437, 452, 459, 459, 475, 476, 487, 522, 532, 535, 539, 542, 554, 560, 562, 571, 578, 580, 599, 603, 617, 617, 619, 621, 626, 627, 633, 643, 687, 699, 702, 766, 767, 780, 784, 803, 806, 830, 835, 836, 846, 869, 875], "ζ = 1/4*": [37, 37, 55, 95, 96, 126, 127, 130, 135, 136, 146, 149, 173, 176, 186, 192, 214, 218, 246, 247, 251, 252, 327, 329, 378, 384, 396, 423, 425, 433, 454, 459, 459, 468, 475, 477, 530, 533, 535, 537, 555, 555, 562, 563, 569, 579, 580, 593, 604, 620, 621, 621, 624, 626, 626, 630, 635, 677, 698, 714, 763, 765, 780, 783, 805, 807, 829, 834, 838, 845, 870, 874], "ζ = 1/2": [70, 70, 70, 70, 101, 101, 133, 133, 133, 133, 146, 146, 175, 175, 188, 188, 216, 216, 249, 249, 250, 250, 328, 328, 381, 381, 415, 415, 424, 424, 457, 457, 459, 459, 476, 476, 531, 531, 534, 534, 560, 560, 566, 566, 579, 579, 581, 581, 609, 609, 620, 620, 626, 626, 629, 629, 651, 651, 712, 712, 762, 762, 782, 782, 808, 808, 830, 830, 842, 842, 872, 872]}, "(0, 0, ζ)": {"ζ = 0": [0, 0, 0, 108, 113, 118, 119, 136, 137, 137, 147, 155, 172, 184, 185, 187, 212, 215, 243, 246, 251, 254, 328, 331, 377, 386, 387, 422, 425, 437, 449, 459, 459, 475, 476, 487, 522, 532, 535, 539, 542, 554, 560, 567, 571, 578, 580, 599, 603, 617, 617, 619, 621, 626, 627, 633, 643, 687, 699, 702, 766, 767, 780, 784, 803, 806, 830, 835, 836, 846, 869, 875], "ζ = 1/4*": [94, 94, 122, 124, 131, 132, 139, 140, 142, 143, 148, 152, 182, 193, 210, 213, 216, 221, 232, 241, 250, 252, 326, 328, 367, 378, 383, 431, 444, 446, 458, 464, 476, 482, 483, 485, 518, 536, 546, 549, 550, 555, 559, 576, 577, 587, 589, 596, 599, 613, 617, 625, 627, 632, 636, 638, 638, 686, 692, 697, 758, 767, 771, 776, 797, 803, 823, 830, 830, 844, 869, 873], "ζ = 1/2": [120, 122, 126, 129, 136, 140, 149, 150, 150, 153, 157, 165, 193, 194, 205, 215, 235, 237, 249, 251, 256, 264, 323, 324, 353, 365, 379, 427, 439, 465, 470, 476, 482, 489, 492, 499, 514, 532, 551, 556, 557, 565, 567, 580, 588, 589, 596, 596, 600, 610, 618, 624, 631, 634, 634, 649, 651, 683, 684, 694, 750, 762, 768, 769, 791, 801, 811, 827, 828, 837, 871, 874]}}, "density_of_states": {"bin_width_cm-1": 50, "percent_of_modes": [0, 1, 13, 6, 8, 2, 3, 3, 4, 11, 6, 11, 11, 5, 3, 4, 8, 3]}, "mean_frequency_cm-1": 471, "mean_frequency_by_element_cm-1": {"Dy": 141, "Mo": 250, "B": 609}, "debye_temperature_of_the_mean_frequency_K": 904, "widest_gap_cm-1": 59, "branch_groups": [{"branches": 22, "range_cm-1": [0, 264], "kinetic_energy_percent": {"Dy": 54, "Mo": 43}}, {"branches": 2, "range_cm-1": [323, 331], "kinetic_energy_percent": {"Mo": 95}}, {"branches": 46, "range_cm-1": [353, 848], "kinetic_energy_percent": {"B": 98}}, {"branches": 2, "range_cm-1": [858, 886], "kinetic_energy_percent": {"B": 100}}], "zero_point_energy_meV_per_atom": 87.6, "vibrational_free_energy_meV_per_atom": {"50 K": 88, "100 K": 87, "200 K": 81, "298 K": 69, "600 K": 3, "1000 K": -139}, "vibrational_entropy_J_per_K_mol_atoms": {"50 K": 0.6, "100 K": 2.9, "200 K": 8.5, "298 K": 14.1, "600 K": 27.7, "1000 K": 39.5}, "isochoric_heat_capacity_J_per_K_mol_atoms": {"50 K": 1.7, "100 K": 5.3, "200 K": 11.6, "298 K": 16.3, "600 K": 22.0, "1000 K": 23.8}, "isochoric_specific_heat_at_298_K_J_per_g_K": 0.323, "mean_on_site_force_constant_N_per_m": {"Dy": 204, "Mo": 396, "B": 250}, "rms_displacement_along_one_axis_at_298_K_Å": {"Dy": 0.052, "Mo": 0.043, "B": 0.06}, "rms_displacement_along_one_axis_at_0_K_Å": {"Dy": 0.028, "Mo": 0.028, "B": 0.053}, "rms_displacement_by_axis_at_298_K_Å": {"Dy": {"a": 0.052, "b": 0.052, "c": 0.05}, "Mo": {"a": 0.043, "b": 0.042, "c": 0.044}, "B": {"a": 0.059, "b": 0.058, "c": 0.063}}}, "ground_state": {"method": "r²SCAN", "program": "our DFT code", "energy_above_hull_meV_per_atom": 0, "magnetic_order_without_4f_moments": "none"}, "notes_on_the_results": {"notes": ["The optical frequencies at Γ are without the shift of the longitudinal modes, which takes none above the highest.", "The zone's boundary is listed only where a wave doubles the cell. The softest mode there has 63% of its kinetic energy on Dy, 26% on Mo and 10% on B, and moves the atoms mostly along a. Dy moves furthest."]}, "run_times": {"this_property": ["Our DFT code, r²SCAN single point, 105 runs: from 14 s (24 atoms, 240 k-points) to 1.8 min (48 atoms, 120 k-points) on 16 vCPUs, summing to 96 min.", "Our DFT code, r²SCAN DFPT permittivity and Born charges with their ground state (24 atoms, 162 k-points, 400-point k-mesh for the field's response in a reduced basis): 7.1 min on 16 vCPUs (Intel Xeon).", "Our DFT code, r²SCAN DFPT permittivity and Born charges with their ground state (24 atoms, 616 k-points, 9,504-point k-mesh for the field's response in a reduced basis): 17 min on 32 vCPUs (AMD EPYC).", "phonopy, phonon spectrum and thermal properties from given force constants (24 atoms): 6 s on 4 vCPUs (AMD EPYC).", "phonopy, phonon density of states from given force constants (24 atoms): 3 s on 4 vCPUs (AMD EPYC).", "phonopy, phonon dispersion from given force constants (24 atoms): 2 s on 4 vCPUs (AMD EPYC).", "Together these used 36 vCPU-hours."]}}